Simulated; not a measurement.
{"formula": "BiMnFeAmO6", "space_group": "P2_1", "property": "effective masses", "method": {"name": "r²SCAN+U without spin–orbit coupling or phonons, as the bare bands' conductivity masses, averaged over each edge's carriers at 300 K", "program": "The DFT code and BoltzTraP2 26.3.1"}, "notes": ["A carrier's mass is the harmonic mean over directions.", "The distance to the next band is the least at one k-point, among the states within 0.1 eV of the edge.", "A density-of-states mass is that of one band with both spins which would hold as many carriers.", "The moments are held in their order, which a real crystal may have lost at 300 K. Another order, even of nearly the same energy, can halve or double a heavy mass.", "Values are capped at 50 mₑ. A heavier mass is only rough, and the interpolation's noise can make it far too light.", "These masses can depend strongly on the U, and with the same U two codes differed by a quarter in one of our tests. Real carriers in such a crystal may hop as small polarons, which are left out.", "In reality an actinide's 5f bands are much changed by spin–orbit coupling and by correlation, which are left out, so the figures for any edge that is made of them are only a rough guide.", "The remaining notes are on the crystal's structure and ground state.", "Nearly all the compounds of Am from which the hull is built are copies of like elements' compounds, so a missing competing phase is likelier than usual.", "A partly filled 5f shell has several states in r²SCAN, and a calculation can end in one that is up to 0.1 eV per atom above the lowest, with another gap and another ranking of the magnetic orders. In our tests against measurement, r²SCAN bound trivalent americium too weakly, by about 0.8 eV for each Am atom, and tetravalent by 0.4. So it can make americium divalent where it really isn't.", "The ground state's moments on americium are the spins alone, without the orbital moments that spin–orbit coupling brings. In trivalent americium, the usual kind, the orbital moment cancels the spin, so americium may really have no moment.", "r²SCAN puts the filled 5f levels of americium too high and the empty ones too low, so the real gap may be much wider than r²SCAN's, as it was by 1.5 to 2 eV in our tests of three dioxides.", "With spin–orbit coupling a gap in r²SCAN+U is usually too narrow, so it needn't be nearer the real one than the gap without.", "r²SCAN+U can choose the wrong magnetic order, or give one to a crystal that really has none."], "caution": "Some of these results are doubtful; see the notes after them.", "values": {"electron_mass_mₑ": 1.5, "electron_masses_by_direction_mₑ": {"along b": 1.2, "at 24° from the normal to the bc plane": 1.2, "at 12° from [101]": 2.8}, "electron_density_of_states_mass_mₑ": 1.2, "effective_density_of_conduction_states_at_300_K_per_cm3": 3.4e+19, "conduction_bottom_at": "Γ", "distance_to_the_next_conduction_band_of_its_spin_eV": 0.86, "distance_to_the_conduction_bottom_of_the_other_spin_eV": 0.19, "hole_mass_mₑ": 32, "hole_masses_by_direction_mₑ": {"at 2° from a": 16, "along b": "over 50", "at 2° from the normal to the ab plane": "over 50"}, "hole_density_of_states_mass_mₑ": 17, "effective_density_of_valence_states_at_300_K_per_cm3": 1.8e+21, "valence_top_at": "Γ", "distance_to_the_next_valence_band_of_its_spin_eV": 0.0, "distance_to_the_valence_top_of_the_other_spin_eV": 0.96}, "structure": {"cell": {"a": 5.429, "b": 5.668, "c": 7.644, "beta": 89.22}, "sites": [["Bi", "2a", 0.2452, 0, 0.0009], ["Mn", "2a", 0.2519, 0.447, 0.2532], ["Fe", "2a", 0.248, 0.4468, 0.7501], ["Am", "2a", 0.2601, 0.8951, 0.5003], ["O", "2a", 0.0438, 0.7693, 0.787], ["O", "2a", 0.0788, 0.7403, 0.2135], ["O", "2a", 0.1676, 0.4686, 0.4952], ["O", "2a", 0.3424, 0.422, 0.0065], ["O", "2a", 0.4326, 0.16, 0.2933], ["O", "2a", 0.4568, 0.1286, 0.7072]], "relaxed_in": "r²SCAN+U (U = 1.7 eV on Mn and 2.5 eV on Fe)", "starting_structure": "a guess, made by putting other elements into another crystal's structure, with its cell estimated from like compounds, by learned potentials and a fit to DFT's volumes"}, "ground_state": {"method": "r²SCAN+U", "program": "dft", "energy_above_hull_meV_per_atom": 82, "magnetic_order": "ferrimagnetic"}, "notes_on_the_results": {"notes": ["Spin–orbit coupling, which is left out, takes much of r²SCAN+U's gap, so the real masses may be far from these, and even several times lighter.", "Holes, whose edge lies at Γ: 16.1 mₑ at 2° from a, 54 along b and 76 at 2° from the normal to the ab plane, with a harmonic mean of 31.9. Their density-of-states mass, that of one band with both spins which would hold as many carriers as all their valleys do, is 17.2 mₑ. At the edge's own wavevector, the next band of its spin lies 0.04 eV lower. Among the states within 0.1 eV of the edge, that vertical distance falls to zero. The other spin's edge lies about 0.96 eV lower.", "The gap of these bands, 0.47 eV, is well under HSE06's, 1.20, so their edges may be other states than the real ones, or have other shapes.", "The real crystal may be a metal, without these band edges.", "The remaining notes are on the crystal's structure and ground state.", "Against the structure on which the magnetic orders were first compared, the lowest one's relaxation strains the crystal by up to 2.3% and shifts atoms by up to 0.05 Å."], "on_the_method": {"known_error": "We have no test on magnets or on bands as narrow as its holes', whose masses depend strongly on the functional and the U, and whose real carriers often hop as small polarons."}}, "run_times": {"this_property": ["r²SCAN+U single point with band energies, 6 runs (20 atoms, 168 k-points, spin-polarised): from 3.3 min (bands at 1 k-point) to 6.2 min (bands at 320 k-points) on 16 vCPUs (Intel Xeon), summing to 28 min.", "BoltzTraP2, band interpolation and Boltzmann transport (20 atoms, 12 bands, 588 irreducible k-points): 11 s on 4 vCPUs (AMD EPYC).", "Together these used 7.4 vCPU-hours."]}}